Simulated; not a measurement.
{"film": "Co", "face": "Co(0001)", "precursor": "CoH(PF3)4", "co_reactants": ["CH3CH(CH3)OH"], "about": "A calculated cycle of thermal atomic layer deposition (ALD), in growth on one face of the film itself, so it says nothing of nucleation on another material. Its values are calculated, and use a measurement only where they say so. The precursor and the process may never have been tried, and volatility wasn't calculated. * marks an adsorbed species, (g) a gas and (s) a solid. Formulas show which atoms are joined, and no multiple bonds.", "caveat": "In rev-vdW-DF2's tests of this slab with Cl, CO and an adatom, a finer k-mesh than the energies' moved an energy of adsorption by up to 0.02 eV (1.2%), a wider cell (where the site was the same) by 0.01 eV (0.7%), and more held layers by 0.02 eV (0.9%), where the percentages are of those energies' mean size. r²SCAN+rVV10 makes the clean slab a stronger magnet than rev-vdW-DF2 does (1.80 μB an atom against 1.67), and can stand apart on it: counted from CH₄ and H₂, it puts a C atom 0.67 eV higher, against at most 0.13 on the pure metals without spin.", "series": ["Thermal ALD on Co(0001) with CH3CH(CH3)OH, in which the metal's precursor changes", "Thermal ALD on Co(0001) from CoH(PF3)4, in which the co-reactant changes", "Thermal ALD from CoH(PF3)4 and CH3CH(CH3)OH, in which the film or its face changes"], "conditions": "CoH(PF3)4 at 10 Pa for 2 s, then CH3CH(CH3)OH at 100 Pa for 10 s, each followed by 5 s in vacuum.", "method": {"slab": "The slab was cut from the crystal at rev-vdW-DF2's lattice (a = 2.478, c = 4.003 Å), and is 6.0 Å thick, with its lowest 50% of atoms held. It's a magnet in rev-vdW-DF2, with up to 1.7 μB on an atom, and the learned potentials that proposed its structures take no spin.", "dft": "Plane-wave PAW DFT in our DFT code. Each adsorbed fragment and each step was calculated alone on a slab about 11 to 14 Å wide. Learned potentials proposed poses and paths, and rev-vdW-DF2 gave the structures and the adsorbates' harmonic vibrations. r²SCAN+rVV10, optB88-vdW and RPBE are single points on those. optB88-vdW is close kin to rev-vdW-DF2, so their agreement shows little. RPBE has no dispersion, and can leave a molecule unbound on those structures, which acts as a false barrier to its landing, so its kinetics means little for bulky precursors.", "network": "The steps were listed by rule: the loss of each ligand, the scissions of small fragments, chosen transfers of H and of ligands, and the ways to volatile products. A step outside that list may be faster. A metal complex or silane that any of our cycles doses is taken only in the pose in which it lands, even where a step makes it on the face. Some have a form that is lower by 0.2 to about 2 eV, so such a step can be far too slow. A larger ligand breaks down only by the one or two routes that a rough search with the learned potential PET-MAD found easiest, and takes H in one order. That choice matters: for one Ru precursor, adding other cycles' carbon fragments cut the growth 7 to 600 times, and the precursor's own deposition thousands of times.", "rates": "Harmonic transition-state theory, on the adsorbates' own modes less a saddle's lowest, with those under 50 cm⁻¹ raised to that, and ideal gases with their full entropy. There's no tunnelling, and equivalent paths count once. Diffusion and a molecule's landing in its adsorbed state are assumed to have no barrier. An atom joins or leaves a solid, with no barrier, as a bare adatom. On a flat face a lone one usually lies well above the solid, so the last ligand may leave more easily at a real step or island. A metal atom can also do so with one of the face's O, as at a kink, and in a further run with one halogen. Either can give etching, which may or may not be real. Where DFT's layers of a compound film's own elements, or of Al or Zn, gather into islands, atoms also pass straight between those and the solids, which can speed etching as well as growth, though a step's values are a lone adatom's. Other atoms first have to leave theirs.", "simulation": "Our own mean-field rate equations, with 15 sites a nm² and nothing fitted to measurements, ran from the clean face for up to 100 cycles. Residues can go on building up for thousands, so even a growth that isn't marked as still changing may later fall, or stop. By-products never return, one with a metal, Si or B but no C or H leaves no faster than its vapour pressure in that functional allows (where it isn't also a reactant, and the calculated solids and 100 Pa of O2 can make it up; RPBE's is often many powers of ten above the others', and can give false etching), and the face keeps its structure. In a cycle, residues stay on top and block the face, and a solid that their chemical potentials favour is only noted. The precursor was also run by itself, on the steps that all its cycles on this face share, and once more with its metal's carbides, nitrides, oxides and phosphides free to grow and one atomic layer of the film within reach. Any carbon of its own can also become graphite, with no barrier, in a third such run, and in no other. In those three its own O, and its N except on a nitride, are crowded as its other fragments are. No other solid has a surface of its own, so the model can miss the growth of an oxide that ends a real window. The cycles ended sooner only where they repeated exactly, or were very slow to integrate. Any others are marked as still changing if their deposit varied by over 5% plus 0.005 atoms a nm² in the last 30, unless they swing. A swing's mean can depend on the time steps. Bare foreign adatoms that are under 1e-20 a site name no solid, unless the face also holds islands of them, or bare carbon chains.", "crowding": "A fragment's binding weakens as in DFT's layers of it, or of one with the same two or more atoms other than H, and steeply beyond the densest, which a small cell can make too sharp for a large ligand. Any other, and NH3, is raised by the layer's spreading pressure times its van der Waals footprint, and if it's volatile by at most its binding. Any attraction in DFT's layers is left out, unless single atoms gather into islands. A gas with a calculated vapour pressure counts as volatile above 1e-4 Pa, a sharp switch that can itself start or stop the growth. Only this cycle's own layers lend their curves, so another cycle on this face may crowd the same fragment differently. A molecule that may lie on top of the layer takes almost no room, so one that evaporates slowly can pile up past a layer. A metal complex's saddle is raised as its reactants are, and any other by the mean of its two sides. There are no hydrogen bonds between unlike species, so NH3 and H2O are hindered too much. In 5678 of our rev-vdW-DF2 calculations of a fragment or a saddle in a layer of another, made after this rule was chosen, the mean rise was 0.52 eV, and 0.80 eV by this rule, whose mean error was 0.50 eV (77% of the rises' mean size). 40% of those layers were of O, CO, Cl or F, and 75% on pure metals. A full layer can jam, since a step's products need their whole size in it, which can give a false lack of growth. Growth can be very sensitive to those sizes: making one residue 7% smaller cut one cycle's a hundredfold, and giving fragments that differ only in H their own sizes, in place of one, moved some onsets by over 200 K, in several functionals alike. The model also assumes that H crowds only H, that bare metal atoms crowd only each other, that a co-reactant's own O, N, halogen, Si, B, Al or Zn species crowd only each other (but for O beside a halide or oxide precursor), and that all the rest crowd each other. In DFT's layers those groups do crowd each other. The assumption stands in for a real layer's defects and for reactions on top of it, so the groups' amounts can add up to more than a real face holds. One further run has a single group. Where a layer was calculated in two cells, and its lone fragment binds more strongly in the wider one than in the narrower, that gain is left out, as is any smaller repulsion."}, "checks_against_measurements": ["This model missed our pass mark against published processes (70% of each outcome right, and temperatures within 50 K, better than guessing their median and 75% in order). So did an earlier version, whose cases guided its changes. It ran at its own doses, on flat faces, and is fitted to no case, but wasn't built blind to any. Growth counted, self-limited or not, at any temperature that the paper tried, unless one foreign solid stayed favoured. The figures are rev-vdW-DF2's. Its new cases are too few for a pass. Of 6 processes that grew the metal, it grew it in 3, but all of those are just old cases with one more dose. In 6 that grew an oxide or a nitride, it grew no metal, but nothing else either. For 7 precursors, its temperatures of decomposition were a mean 219 K from the published ones (42% of the absolute temperature; +162 K with its sign), or 120 K (23%; +40 K) if their carbon can become graphite, against 85 K for guessing their median. Many of the published ones are only upper bounds, and one is disputed. On the old cases, which are no test of the changes, it grew the metal in 19 of the 24 that did (RPBE in 4, and rev-vdW-DF2 in 2 if every adsorbate crowds every other), and wrongly in 3 of the 11 that didn't. It was off by 78 K (16%; +58 K) in 18 lowest reported temperatures of growth, against 47 K for guessing, and by 267 K (50%; +255 K) in 8 of decomposition, or 126 K (24%; +37 K) with graphite, against 86 K. Temperatures outside 50 to 650 °C count as those ends, and without graphite 9 of the 15 precursors didn't decompose below 650 °C. Most of the processes that grew the metal burn the ligands of Ru, Rh or Ir, and none confirms the model's growth from a chloride, or of a silicide or an aluminide.", "The model also missed our pass mark on published processes for Co, Cu, Ni, Pt, W and four nitrides, with no silicide or aluminide among them. They were listed beforehand, but the model was then changed after runs on closely related cycles, and a few weren't calculated. In rev-vdW-DF2 it grew the metal in 13 of 15 that did (7 if every adsorbate crowds every other, and 4 in RPBE), though two of those were only a Cu precursor's own decomposition. The count stayed at 13 until more of nitrogen's steps were added, which made it 14, but that came after these results had been seen, so the gain is no test. It grew the metal in just 2 of 12 more that had been set aside as poorer tests. It grew a conducting nitride in 2 of 10 that did, and only from 450 °C. Of 28 that gave an oxide, another nitride or nothing, it wrongly grew the conductor in 11 (4 with that crowding), and nothing in 14. With O₂ or O₃ as the only co-reactant, all 12 processes of Co, Cu, Ni and W really gave oxides, but it gave the metal in 7. It was off by a mean 122 K (23% of the absolute temperature; +89 K with its sign) in 11 lowest reported temperatures of growth, most of all on the nitrides, against 79 K for guessing their median. In 11 temperatures of decomposition, many only bounds and none on Cu or Ni, it was off by 264 K (51%; +264 K), or 135 K (26%; +84 K) with graphite, against 66 K. Those figures count as 650 °C the 2 that didn't grow below that, and the 7 that didn't decompose (1 with graphite).", "Against the tabulated enthalpies of 26 whole reactions of 12 precursors (halides, carbonyls and RuO₄), for each molecule of precursor, the mean absolute error was 1.57 eV (47% of the mean size) in rev-vdW-DF2, 1.59 (47%) in r²SCAN+rVV10, 1.94 (57%) in optB88-vdW and 1.76 (52%) in RPBE. Every one was too far uphill in every method, so the methods' spread doesn't show this error. VASP repeated three of them in all but RPBE, and was a further 0.05 to 0.36 eV uphill (2% to 13% of the error). In rev-vdW-DF2, 93 differences between them of over 0.3 eV (5.1 on average) were 15% off, and 95% had the right sign. So rev-vdW-DF2 missed our pass mark (0.5 eV and 15%). For 3 that burn two precursors' ligands, the mean absolute error was 5.53 eV (8.9% of the mean size) in rev-vdW-DF2, 4.46 (7.1%) in r²SCAN+rVV10, 5.67 (9.1%) in optB88-vdW and 4.88 (7.8%) in RPBE. So rev-vdW-DF2 missed our pass mark (the same).", "Against 15 barriers of small molecules on Ru, Rh, Ir and NiAl, derived from measurements (three are those of functionals that match molecular beams, one of them RPBE), the mean absolute error was 0.41 eV (46% of the mean size) in rev-vdW-DF2, 0.50 (55%) in r²SCAN+rVV10, 0.35 (39%) in optB88-vdW and 0.16 (18%) in RPBE. On average rev-vdW-DF2 put the 7 from the gas 0.56 eV (77%) too low, the 5 splittings on the surface 0.29 eV (31%) too low and the 3 recombinations 0.28 eV (22%) too high. In rev-vdW-DF2, 29 differences between them of over 0.2 eV (0.87 on average) were 58% off, and 86% had the right sign. So rev-vdW-DF2 missed our pass mark (0.2 eV and 25%, with differences under 50% off and 85% right in sign). RPBE met it. Trends between faces are barely tested. No measured case had a halogen, a precursor or a large ligand, or was on Mo or a silicide.", "Against 9 binding energies of H, O and small molecules on Ru, Rh and Ir, derived from measurements, the mean absolute error was 0.33 eV (29% of the mean size) in rev-vdW-DF2, 0.49 (43%) in r²SCAN+rVV10, 0.33 (29%) in optB88-vdW and 0.29 (25%) in RPBE. In rev-vdW-DF2, all of them were too strong. RPBE's error is mostly that of NH₃ and two alkanes, which it binds too weakly or not at all. In rev-vdW-DF2, 7 differences between them of over 0.2 eV (0.61 on average) were 25% off, and 100% had the right sign. So rev-vdW-DF2 missed our pass mark (0.2 eV and 25%, with differences under 50% off and 85% right in sign). Trends between faces are barely tested. No measured case had a halogen, a precursor or a large ligand, or was on Mo or a compound."], "this_network": {"fragments": 68, "steps": {"with a saddle": 90, "with no saddle on their lowest proposed path": 3, "with an estimated top": 2, "dropped, since a fragment of theirs falls apart by itself": 2}, "layers": 13}, "how_steps_are_given": "Each functional's list is the reaction energy and the barrier (electronic, in eV), and log10 of the rate constant per second at 200, 300 and 400 °C. All are for the bare face, and count from reactants that lie apart, so crowding changes them. A rate is the constant times each reactant's coverage, and a landing's is for one site at its dose's pressure. The bonds and the prefactor are rev-vdW-DF2's, and the prefactor goes with the electronic barrier at 300 °C. The lists of fastest steps rank only scissions, chosen transfers and desorption, and not additions or most other reverse steps, which may be faster.", "cycle": {"simulation": "rev-vdW-DF2's at 75 °C", "outcome": "unlimited growth, with solid Co2P favoured", "its last cycle's balance for each Co atom, to two figures, without traces but with side reactions, which an endless supply of gas can make huge": "CoH(PF3)4(g) + 22 CH3CH(CH3)OH(g) → Co(s) + 22 CH3C(CH3)O(g) + 4 PF3(g) + 22 H2(g)", "route": "One closed route along that cycle's net flows, for one unit of Co. Others run beside it, so its net reaction needn't be the balance. On balance this route takes up no CH3CH(CH3)OH.", "net": {"reaction": "CoH(PF3)4(g) → Co(s) + 4 PF3(g) + 1/2 H2(g)", "electronic energy, and free energy at 200, 300 and 400 °C with each gas at 1 bar, in eV": {"rev-vdW-DF2": [2.09, -0.84, -1.39, -1.93], "r²SCAN+rVV10": [2.85, -0.08, -0.63, -1.17], "optB88-vdW": [2.04, -0.89, -1.44, -1.98], "RPBE": [1.43, -1.5, -2.05, -2.58]}, "agreement": "The functionals agree on the sign at 300 °C, where they differ by up to 1.42 eV, or 103% of its mean size.", "by_other_methods": {"about": "Enthalpy at 298 K, partly from measurement. The gases and the solid's free atoms are in each method, in Gaussians, with rev-vdW-DF2's vibrations. The atoms condense by their elements' measured enthalpies of sublimation (CRC Handbook, 2000), and a compound forms from its elements in rev-vdW-DF2. It has no spin–orbit coupling, whose lowering of a heavy atom would put deposition further downhill. No rate or simulation uses it. Against the tabulated enthalpies of 12 reductions of gaseous halides and oxides by H₂, the mean absolute error was 0.46 eV (20% of the mean size) in ωB97M-V, 0.55 (23%) in ωB97M(2) and 0.35 (15%) in CCSD(T). So ωB97M-V missed our pass mark (0.5 eV and 15%). On the 26 reactions by which the slabs' methods were checked, the mean absolute error was 0.72 eV (21% of the mean size) in ωB97M-V, 0.85 (25%) in ωB97M(2) and 0.32 (9.4%) in CCSD(T). On the 3 that burn ligands, the mean absolute error was 1.68 eV (2.7% of the mean size) in ωB97M-V, 1.68 (2.7%) in ωB97M(2) and 0.32 (2.1%) in CCSD(T) (on the 1 that gave a value). No scored case had Rh or Ir. The double hybrid ωB97M(2) can break down on Ni and Co complexes: it gives 4.0 eV for Ni(CO)4 → Ni + 4 CO, over twice CCSD(T)'s 1.9. No scored case had Co.", "enthalpy_at_25_°C_eV": {"ωB97M-V": 0.78, "ωB97M(2)": 4.07}}}, "doses": [{"dose": "CoH(PF3)4", "sum": "CoH(PF3)4(g) → Co(s) + 4 PF3(g) + H*", "steps": [{"step": "CoH(PF3)4(g) → CoH(PF3)4*", "rev-vdW-DF2": [-0.56, 0.0, 3.6, 3.5, 3.0], "r²SCAN+rVV10": [-0.76, 0.0, 3.6, 3.6, 3.5], "optB88-vdW": [-0.78, 0.0, 3.6, 3.6, 3.5], "RPBE": [0.36, 0.36, -5.4, -4.5, -3.8]}, {"step": "CoH(PF3)4* → Co(PF3)4* + H*, with no saddle by assumption", "note": "Many starts of CoH(PF3)4* fell apart as they relaxed on the learned potential PET-MAD, so the simulation lets it split and rejoin with no saddle, beside any path that has one. DFT didn't test that.", "reaction_energy_eV": {"rev-vdW-DF2": -0.72, "r²SCAN+rVV10": -1.08, "optB88-vdW": -0.59, "RPBE": 0.84}}, {"step": "Co(PF3)4* → Co(PF3)3* + PF3*", "rev-vdW-DF2": [-1.74, 0.55, 7.6, 8.5, 9.2], "r²SCAN+rVV10": [-1.83, 0.74, 5.5, 6.9, 7.8], "optB88-vdW": [-1.69, 0.6, 7.0, 8.1, 8.9], "RPBE": [-1.85, 0.78, 5.1, 6.5, 7.5], "bonds_at_the_saddle": "Co–P 2.83 Å", "log10_prefactor": 13.3}, {"step": "Co(PF3)3* → Co(PF3)2* + PF3*", "rev-vdW-DF2": [-0.19, 0.36, 8.6, 9.3, 9.7], "r²SCAN+rVV10": [-0.03, 0.42, 7.9, 8.7, 9.3], "optB88-vdW": [-0.18, 0.38, 8.4, 9.1, 9.6], "RPBE": [-0.28, 0.47, 7.5, 8.3, 8.9], "bonds_at_the_saddle": "Co–F 2.64 Å", "log10_prefactor": 12.5}, {"step": "Co(PF3)2* → Co(PF3)* + PF3*", "note": "In DFT further bonds parted beyond its top.", "rev-vdW-DF2": [-0.12, 0.19, 10.9, 11.2, 11.4], "r²SCAN+rVV10": [-0.13, 0.14, 11.4, 11.6, 11.8], "optB88-vdW": [-0.1, 0.22, 10.6, 10.9, 11.2], "RPBE": [-0.32, 0.16, 11.1, 11.4, 11.6], "bonds_at_the_saddle": "Co–P 2.86 Å", "log10_prefactor": 12.8}, {"step": "Co(PF3)* → Co* + PF3*", "note": "Its lowest proposed path had no saddle. Any further barrier is the height of a pose on that path over the lowest one.", "rev-vdW-DF2": [-0.09, 0.0, 12.6, 12.5, 12.5], "r²SCAN+rVV10": [-0.09, 0.0, 12.4, 12.4, 12.3], "optB88-vdW": [-0.09, 0.0, 12.7, 12.6, 12.5], "RPBE": [-0.2, 0.0, 13.0, 12.9, 12.8], "log10_prefactor": 12.5}, {"step": "PF3* → PF3(g)", "times": "4", "rev-vdW-DF2": [1.5, 1.5, 1.5, 4.0, 5.8], "r²SCAN+rVV10": [1.77, 1.77, -1.5, 1.6, 3.8], "optB88-vdW": [1.48, 1.48, 1.6, 4.1, 5.9], "RPBE": [0.85, 0.85, 8.3, 9.7, 10.6], "log10_prefactor": 17.2}, {"step": "Co* → Co(s)", "reaction_energy_eV": {"rev-vdW-DF2": -1.03, "r²SCAN+rVV10": -0.95, "optB88-vdW": -0.98, "RPBE": -0.94}}]}, {"dose": "CH3CH(CH3)OH", "sum": "H* → 1/2 H2(g)", "steps": [{"step": "2 H* → H2*, with no saddle by assumption", "times": "1/2", "note": "Many starts of H2* fell apart as they relaxed on the learned potential PET-MAD, so the simulation lets it split and rejoin with no saddle, beside any path that has one. DFT didn't test that.", "reaction_energy_eV": {"rev-vdW-DF2": 0.81, "r²SCAN+rVV10": 0.94, "optB88-vdW": 0.78, "RPBE": 0.78}}, {"step": "H2* → H2(g)", "times": "1/2", "rev-vdW-DF2": [0.29, 0.29, 11.6, 12.0, 12.3], "r²SCAN+rVV10": [0.34, 0.34, 11.0, 11.6, 11.9], "optB88-vdW": [0.22, 0.22, 12.4, 12.7, 12.9], "RPBE": [0.02, 0.02, 13.0, 13.1, 13.1], "log10_prefactor": 14.6}]}]}, "competing_reactions": {"fastest_steps_of_each_reactant_and_ligand": {"CoH(PF3)4*": [{"step": "CoH(PF3)4* → Co(PF3)4* + H*, with no saddle by assumption", "values": "as above"}, {"step": "CoH(PF3)4* → CoH(PF3)4(g)", "rev-vdW-DF2": [0.56, 0.56, 12.2, 13.1, 13.1], "r²SCAN+rVV10": [0.76, 0.76, 10.1, 11.3, 12.1], "optB88-vdW": [0.78, 0.78, 9.9, 11.1, 12.0], "RPBE": [-0.36, 0.0, 13.0, 13.1, 13.1], "log10_prefactor": 18.0}, {"step": "CoH(PF3)4* → Co(PF3)4* + H*", "rev-vdW-DF2": [-0.72, 0.32, 10.6, 11.0, 11.3], "r²SCAN+rVV10": [-1.08, 0.26, 11.2, 11.5, 11.8], "optB88-vdW": [-0.59, 0.31, 10.7, 11.1, 11.4], "RPBE": [0.84, 0.99, 3.1, 4.6, 5.7], "bonds_at_the_saddle": "Co–H 1.84 Å", "log10_prefactor": 13.8}], "CH3CH(CH3)OH*": [{"step": "CH3CH(CH3)OH* → CH3CH(CH3)OH(g)", "rev-vdW-DF2": [0.7, 0.7, 9.6, 10.7, 11.5], "r²SCAN+rVV10": [0.85, 0.85, 8.1, 9.5, 10.4], "optB88-vdW": [0.78, 0.78, 8.8, 10.1, 10.9], "RPBE": [-0.08, 0.0, 13.0, 13.1, 13.1], "log10_prefactor": 16.9}, {"step": "CH3CH(CH3)OH* → CH3CH(CH3)O* + H*", "rev-vdW-DF2": [-0.89, 0.73, 6.9, 8.0, 8.7], "r²SCAN+rVV10": [-1.15, 0.71, 7.1, 8.1, 8.9], "optB88-vdW": [-0.87, 0.78, 6.4, 7.6, 8.4], "RPBE": [-0.53, 0.96, 4.5, 6.0, 7.0], "bonds_at_the_saddle": "O–H 1.26 Å", "log10_prefactor": 14.4}, {"step": "CH3CH(CH3)OH* → CH3CH(CH2)OH* + H*", "rev-vdW-DF2": [0.11, 0.86, 4.4, 5.7, 6.7], "r²SCAN+rVV10": [0.01, 0.95, 3.4, 4.9, 6.0], "optB88-vdW": [0.23, 0.96, 3.3, 4.8, 5.9], "RPBE": [0.54, 1.17, 1.0, 3.0, 4.3], "bonds_at_the_saddle": "C–H 1.54 Å", "log10_prefactor": 13.2}], "PF3*": [{"step": "PF3* → PF2* + F*", "rev-vdW-DF2": [0.04, 1.02, 2.2, 4.1, 5.4], "r²SCAN+rVV10": [-0.1, 1.09, 1.4, 3.4, 4.8], "optB88-vdW": [0.06, 1.04, 2.0, 3.9, 5.2], "RPBE": [0.24, 1.2, 0.3, 2.5, 4.0], "bonds_at_the_saddle": "P–F 2.15 Å", "log10_prefactor": 13.0}, {"step": "PF3* → PF3(g)", "values": "as above"}]}, "the_precursor_alone": {"about": "One dose and purge of the precursor on the clean face at 400 °C, in rev-vdW-DF2's simulation.", "gases_given_off_less_taken_up_per_nm2": {"PF3(g)": 380, "CoH(PF3)4(g)": -96, "H2(g)": 43, "HF(g)": 9.2}, "left_on_each_nm2": {"P*": 3.2, "F*": 0.34}, "one_of_its_routes": "CoH(PF3)4(g) → Co(s) + 4 PF3(g) + 1/2 H2(g)", "steps": [{"step": "CoH(PF3)4(g) → CoH(PF3)4*", "values": "as above"}, {"step": "CoH(PF3)4* → Co(PF3)4* + H*, with no saddle by assumption", "values": "as above"}, {"step": "Co(PF3)4* → Co(PF3)3* + PF3*", "values": "as above"}, {"step": "Co(PF3)3* → Co(PF3)2* + PF3*", "values": "as above"}, {"step": "Co(PF3)2* → Co(PF3)* + PF3*", "values": "as above"}, {"step": "Co(PF3)* → Co* + PF3*", "values": "as above"}, {"step": "PF3* → PF3(g)", "times": "4", "values": "as above"}, {"step": "2 H* → H2*, with no saddle by assumption", "times": "1/2", "values": "as above"}, {"step": "H2* → H2(g)", "times": "1/2", "values": "as above"}, {"step": "Co* → Co(s)", "values": "as above"}]}, "by_thermodynamics": {"about": "Each reactant's most favourable overall reaction by itself or with the film, whatever its rate, among the calculated solids and this network's gases, by rev-vdW-DF2's free energy at 300 °C.", "CoH(PF3)4": {"reaction": "CoH(PF3)4(g) → 1/3 Co2P(s) + 1/3 Co(s) + 11/3 PF3(g) + HF(g)", "electronic energy, and free energy at 200, 300 and 400 °C with each gas at 1 bar, in eV": {"rev-vdW-DF2": [1.97, -1.01, -1.58, -2.14], "r²SCAN+rVV10": [2.84, -0.13, -0.7, -1.27], "optB88-vdW": [2.02, -0.96, -1.53, -2.09], "RPBE": [1.36, -1.61, -2.18, -2.75]}, "agreement": "The functionals agree on the sign at 300 °C, where they differ by up to 1.48 eV, or 99% of its mean size."}, "CH3CH(CH3)OH": {"reaction": "CH3CH(CH3)OH(g) → 1/2 C(s) + 1/2 CO2(g) + 2 CH4(g)", "electronic energy, and free energy at 200, 300 and 400 °C with each gas at 1 bar, in eV": {"rev-vdW-DF2": [-0.65, -1.7, -1.89, -2.07], "r²SCAN+rVV10": [-0.63, -1.68, -1.87, -2.05], "optB88-vdW": [-0.7, -1.75, -1.94, -2.12], "RPBE": [-0.94, -1.99, -2.18, -2.36]}, "agreement": "The functionals agree on the sign at 300 °C, where they differ by up to 0.31 eV, or 16% of its mean size."}}, "decomposition_in_the_gas": {"method": "Single points in Gaussian bases in our DFT code, on PBE0-D3(BJ) structures, for the single steps that a search with the learned potential OrbMol-v2 found likeliest. Saddles have transition-state theory's rates, and bonds that break without one a ceiling, from rejoining at every collision. The rates are for 10 Pa of the vapour in 100 Pa of N2, and are forward ones alone, so less is lost where the products rejoin. Surfaces, chains and routes of several steps aren't counted, and can be far faster. Against 5 measured rates of silanes' and aluminium alkyls' eliminations at high pressure, the rates were off by a mean factor of 18.1 in ωB97M-V, 19.8 in PBE0-D3(BJ) and 86.0 in r²SCAN-D4. As free-energy barriers, in ωB97M-V, 8 differences between them of over 0.2 eV (0.68 on average) were 29% off, and 100% had the right sign. So ωB97M-V missed our pass mark (tenfold, with differences under 50% off and 85% right in sign). No transition metal's rate was checked, nor the slowing at low pressure. These rates aren't in the simulation.", "CoH(PF3)4": {"fastest_at_400_°C": "CoH(PF3)4 → CoH(PF3)3 + PF3", "log10 of a ceiling on the calculated channels' forward rate per second at 200, 300 and 400 °C": {"ωB97M-V": [-0.3, 3.3, 5.7], "PBE0-D3(BJ)": [-1.5, 2.3, 5.0], "r²SCAN-D4": [-3.6, 0.6, 3.5], "ωB97M(2)": [-6.0, -1.4, 1.8], "CCSD(T)": [-2.4, 1.6, 4.3]}}, "CH3CH(CH3)OH": {"fastest_at_400_°C": "CH3CH(CH3)OH → CH3CHCH2 + H2O", "log10 of the calculated channels' forward rate per second at 200, 300 and 400 °C": {"ωB97M-V": [-16.1, -10.9, -7.3], "PBE0-D3(BJ)": [-15.7, -10.5, -6.9], "r²SCAN-D4": [-14.0, -9.2, -5.6], "ωB97M(2)": [-16.6, -11.3, -7.6], "CCSD(T)": [-16.9, -11.6, -7.8]}}}}, "simulated_growth": {"about": "Simulated every 25 °C. Growth is the metal's atoms a nm² in the last cycle, and counts from 0.15. It's unlimited, as in chemical vapour deposition, if it's over 30 or if a dose of the precursor by itself still deposits over a quarter as much after 200 to 1,900 s of it, on the shared steps, which lack any traps or routes that this cycle's add. That deposit may then still be changing, by tenfold or more. What one reactant deposits otherwise is named at about that share, and etching is a net loss of the metal. Such rates assume an endless supply of gas. Self-limited growth needn't be saturated, since the cycle may clear the residues that stop a reactant by itself. A window is where growth is self-limited, the metal's share of the deposit is within 9 at.% of the film's, the precursor doesn't go on depositing with its residues, and no foreign solid is named. One is named only if it's favoured at the end of every dose (in unlimited growth, of the precursor's), among the elements and the incomplete set of compounds, nearly all binary, that were calculated. The face also has to hold over one atom a nm² of each of its foreign elements, even if only in whole ligands, so a solid may be favoured within a window too. Of several, the one that gains most for each of its atoms is named, though another may be more stable. All four functionals put every checked deposition from a halide, a carbonyl or RuO4 too far uphill, by about half of its enthalpy's mean size, so a lack of growth, or etching, may be false even where they agree.", "doubt": "With no Hubbard U, rev-vdW-DF2 forms CoO from its elements with a static energy of -1.58 eV, 32% less in size than r²SCAN+rVV10's -2.33, so it may miss an oxide. Growth counts as self-limited at 600 to 650 °C in r²SCAN+rVV10, though it's unlimited at a lower temperature. Only thresholds tell the two apart, so it may still rise in step with the dose. Near or below the simulated amounts of C*, DFT's layers rebuild the face or react, so their saturation is unsure, and a real face may go on reacting.", "rev-vdW-DF2": {"outcomes": {"50 °C": "no growth of Co, with solid Co2P favoured", "75 to 125 °C": "unlimited growth, with solid Co2P favoured", "150 to 200 °C": "unlimited growth, with solid C favoured", "225 to 375 °C": "unlimited growth, with solid C favoured; the precursor by itself deposits more if its residues can form Co2P", "400 to 650 °C": "no growth of Co, with solid C favoured; the precursor by itself deposits more if its residues can form Co2P"}, "°C": [100, 150, 200, 250, 300, 350, 400], "Co in a cycle": [1.3, 3.6, 0.66, 0.68, 0.77, 0.85, 0.13], "Co from the precursor alone": [1.2, 4.2, 3.6, 1.1, 1.2, 1.3, 1.4], "the same if its residues can form solids": [0.036, 0.59, 2.0, 5.6, 18, 44, 94], "still_changing_in_the_last_cycle": "150 to 475 °C", "earlier_cycles_that_did_grow_where_the_last_doesn't,_if_ten_or_more": {"400 °C": 95}, "at_50_°C_where_the_cycles_give_no_growth": {"left_on_each_nm2": {"F*": 3.3, "H*": 3.2, "PF3*": 1.5, "PF*": 0.87}, "most_limiting_step": "PF3* → PF3(g), in the dose and purge of CH3CH(CH3)OH. Its barrier on the bare face is 1.50 eV. Made ten times faster both ways, it raises the growth a few cycles later from 0.11 to 0.27, the most of 10 tried that pile up no residue. Over the last 20 of 200 more cycles the mean growth is 0.22 with that haste, and 0.092 without."}}, "r²SCAN+rVV10": {"outcomes": {"50 to 225 °C": "no growth of Co, with solid Co2P favoured", "250 to 350 °C": "unlimited growth, with solid Co2P favoured", "375 to 500 °C": "unlimited growth, with solid C favoured", "525 to 575 °C": "unlimited growth, with solid C favoured; the precursor by itself deposits more if its residues can form Co2P"}, "°C": [100, 150, 200, 250, 300, 350, 400], "Co in a cycle": [0.013, 0.023, 0.096, 0.18, 0.98, 1.0, 0.63], "Co from the precursor alone": [0.026, 0.028, 0.036, 0.059, 0.29, 1.1, 2.1], "the same if its residues can form solids": [0.021, 0.028, 0.047, 0.07, 0.11, 0.21, 0.94], "still_changing_in_the_last_cycle": "100, 175 to 250, 300 and 350 to 525 °C", "earlier_cycles_that_did_grow_where_the_last_doesn't,_if_ten_or_more": {"200 °C": 22, "225 °C": 69}, "at_225_°C_where_the_cycles_give_no_growth": {"left_on_each_nm2": {"F*": 5.8, "P*": 1.9}, "most_limiting_step": "Co(PF3)4* → Co(PF3)3* + PF3*, in the dose and purge of CoH(PF3)4. Its barrier on the bare face is 0.74 eV. Made ten times faster both ways, it raises the growth a few cycles later from 0.13 to 0.39, the most of 11 tried that pile up no residue. Over the last 20 of 200 more cycles the mean growth is 0.17 with that haste, and 0.083 without."}}, "optB88-vdW": {"outcomes": {"50 to 125 °C": "unlimited growth, with solid Co2P favoured", "150 to 200 °C": "unlimited growth, with solid C favoured", "225 to 400 °C": "unlimited growth, with solid C favoured; the precursor by itself deposits more if its residues can form Co2P", "425 to 650 °C": "no growth of Co, with solid C favoured; the precursor by itself deposits more if its residues can form Co2P"}, "°C": [100, 150, 200, 250, 300, 350, 400], "Co in a cycle": [3.0, 21, 8.0, 1.1, 1.4, 1.0, 0.18], "Co from the precursor alone": [2.9, 24, 68, 4.2, 3.0, 2.8, 1.5], "the same if its residues can form solids": [0.16, 3.8, 20, 72, 210, 530, 930], "still_changing_in_the_last_cycle": "175 to 500 °C"}, "RPBE": {"outcomes": {"50 to 650 °C": "no growth of Co"}, "°C": [100, 150, 200, 250, 300, 350, 400], "Co in a cycle": [0, 0, 0, 0, 0, 0, 0], "Co from the precursor alone": [0, 0, 0, 0, 0, 0, 0], "at_400_°C_where_the_cycles_give_no_growth": {"left_on_each_nm2": {}}}, "rev-vdW-DF2, if every adsorbate crowds every other": {"50 °C": "no growth of Co, with solid Co2P favoured", "75 to 150 °C": "unlimited growth, with solid Co2P favoured", "175 to 225 °C": "unlimited growth, with solid C favoured", "250 to 425 °C": "unlimited growth, with solid C favoured; the precursor by itself deposits more if its residues can form Co2P", "450 to 650 °C": "no growth of Co, with solid C favoured; the precursor by itself deposits more if its residues can form Co2P"}}, "one_simulated_cycle": {"about": "Cycle 100 of rev-vdW-DF2's simulation at 75 °C, on each nm². Only the largest amounts are given.", "doses": [{"dose": "CoH(PF3)4", "gases_given_off_less_taken_up": {"PF3(g)": 1.4, "CoH(PF3)4(g)": -0.42, "H2(g)": 0.29}, "left_after_its_purge": {"F*": 4.4, "PF*": 0.96, "H*": 0.84, "P*": 0.81, "PF3*": 0.47, "PF2*": 0.065}}, {"dose": "CH3CH(CH3)OH", "gases_given_off_less_taken_up": {"CH3CH(CH3)OH(g)": -9.2, "CH3C(CH3)O(g)": 9.2, "H2(g)": 9.2, "PF3(g)": 0.33, "CH3C(CH2)OH(g)": 0.01}, "left_after_its_purge": {"F*": 4.7, "P*": 1.1, "H*": 1.0, "PF*": 0.71, "PF3*": 0.15}}]}, "simulated_window_up_to_400_°C": {"rev-vdW-DF2": "none", "r²SCAN+rVV10": "none", "optB88-vdW": "none", "RPBE": "none", "agreement": "No functional has one.", "rev-vdW-DF2, if every adsorbate crowds every other": "none"}}